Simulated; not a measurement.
{"formula": "RbK2Ni2F7", "space_group": "I4/mmm", "property": "refractive index and optical absorption", "method": {"name": "r²SCAN+U by independent particles, moved to HSE06's gap, without excitons, local fields, phonons or spin–orbit coupling", "program": "dft", "known_error": "We have no test on magnets, and in our tests on 54 other crystals with direct gaps over 1.2 eV, it missed the refractive index measured below the gap by 3% on average."}, "notes": ["In a magnet one shift for all transitions is crude, and those within an ion's own shell, which colour many such crystals, are missing.", "The onsets share the error of HSE06's gap. In our tests on 44 magnetic insulators of 3d metals, HSE06 missed the measured gap, mostly an edge of absorption, by 0.7 eV on average, and was usually too wide.", "The remaining notes are on the crystal's structure and ground state.", "In our tests on five chlorides and bromides, the gap in r²SCAN with a U was up to 1.5 eV too narrow. We have tested no fluoride, whose gap may be several eV too narrow.", "r²SCAN+U can choose the wrong magnetic order, or give one to a crystal that really has none."], "structure": {"cell": {"a": 4.046, "c": 21.167}, "sites": [["Rb", "2a", 0, 0, 0], ["K", "4e", 0, 0, 0.1852], ["Ni", "4e", 0, 0, 0.4027], ["F", "2b", 0, 0, 0.5], ["F", "4e", 0, 0, 0.3088], ["F", "8g", 0, 0.5, 0.0976]], "relaxed_in": "r²SCAN+U (U = 2.4 eV on Ni)", "starting_structure": "a calculated one from the Alexandria database"}, "values": {"refractive_index_at_long_wavelengths": 1.5, "electronic_permittivity": 2.24, "refractive_index_at_589_nm": 1.51, "birefringence_at_long_wavelengths": 0.001, "birefringence_at_589_nm": 0.001, "abbe_number": 74, "onset_of_direct_absorption_at_1_per_μm_eV": 6.52, "onset_above_band_gap_eV": 0.25, "onset_of_direct_absorption_at_10_per_μm_eV": 6.63, "direct_absorption_at_589_nm_per_μm": 0, "efficiency_of_an_ideal_solar_cell_0.5_μm_thick_by_direct_absorption_percent": 0.0}, "ground_state": {"method": "r²SCAN+U", "program": "dft", "energy_above_hull_meV_per_atom": 4, "magnetic_order": "antiferromagnetic"}, "notes_on_the_results": {"notes": ["Every transition is moved up by 1.10 eV, which makes the least direct gap 6.30 eV, as in HSE06. The band gap in HSE06 is 6.28 eV, and without phonons nothing is absorbed between the two.", "The transition across r²SCAN+U's least direct gap is forbidden or nearly so: its Kane energy 2|p|²/m is under 0.01 eV. No transition at that point up to 3.0 eV higher has a mean Kane energy of 1 eV.", "The polarisations' onsets lie close together: their spread, from where one reaches 1 per μm to where all do, is 0.07 eV.", "Up to 13 eV, the mean ε₂, smoothed by 0.1 eV, has peaks of 1.4 at 7.0 eV, 0.96 at 8.7 eV, 0.99 at 9.9 eV and 1.2 at 11.2 eV."]}, "run_times": {"this_property": ["HSE06 single point with band energies (24 atoms, 20 k-points, bands at 4 k-points, spin-polarised): 50 s on 16 vCPUs (Intel Xeon).", "r²SCAN+U single point with independent-particle optics (24 atoms, 128 k-points, 32-point k-mesh for the optics, 206 bands, k·p interpolation between the k-points, spin-polarised): 50 s on 16 vCPUs (AMD EPYC).", "r²SCAN+U single point with independent-particle optics (24 atoms, 128 k-points, 1 k-point for the optics, 67 empty bands, spin-polarised): 76 s on 16 vCPUs (Intel Xeon).", "Together these used 47 vCPU-minutes."]}}